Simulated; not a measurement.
{"formula": "Mg2RuGe", "space_group": "P6_3/mmc", "property": "orbital make-up of the electronic states", "method": {"name": "r²SCAN, with Löwdin's projections of the states", "program": "our DFT code", "known_error": "In our tests on 61 crystals, our DFT code and VASP agreed within 0.05 eV on a centre and 1 point on a share nine times in ten, but another choice of orbitals often changes a share by 10 to 60% of itself, and typically moves a centre by 0.1 eV, or by 0.3 for an early metal's d and 0.7 for a metal's p."}, "notes": ["Our DFT code projects the states on free atoms' orbitals, made orthogonal by Löwdin's method, and our own script averages over energy, so counts and shares are approximate.", "A shell's centre is the mean energy of the middle 80% of its filled states, over all its element's atoms, and its marks are the means around their 10% and 90% points. Its count includes its share of the bonds, so a formally empty shell has one too.", "Energies are from the Fermi level, and states are counted down to −12 eV, or −17 for Ge 4s and Ge 4p. A shell may have gaps between its marks, so its centre is a mean and needn't be a level. Weight in a distant band can pull a mark far out, and the centre too.", "Densities of states are of both spins, and are converged to about 5%, except beside narrow peaks and in dips. Those at the Fermi level are averaged over about 0.1 eV, so beside a steep edge they take in its tail.", "The rest of the states lies in shells that aren't named, such as most elements' outer s, or in no orbital, as between the atoms. Most metals' empty p shells aren't projected on, so their neighbours' counts and shares take in part of that weight."], "structure": {"cell": {"a": 4.255, "c": 8.897}, "sites": [["Mg", "4f", "1/3", "2/3", 0.5822], ["Ru", "2c", "1/3", "2/3", 0.25], ["Ge", "2b", 0, 0, 0.25]], "relaxed_in": "r²SCAN", "starting_structure": "a calculated one from the Alexandria database"}, "values": {"filled_shells": {"Ru 4d": {"electrons_per_atom": 7.9, "centre_eV": -2.01, "lower_mark_eV": -4.1, "upper_mark_eV": -0.7}, "Ge 4s": {"electrons_per_atom": 1.5, "centre_eV": -9.05, "lower_mark_eV": -10.0, "upper_mark_eV": -5.1}, "Ge 4p": {"electrons_per_atom": 3.3, "centre_eV": -3.37, "lower_mark_eV": -5.2, "upper_mark_eV": -0.7}}, "states_at_the_fermi_level_per_eV_per_atom": 0.53, "mean_states_per_eV_per_atom_in_ranges_from_the_fermi_level": {"−1.5 to 0 eV": 0.68, "−0.3 to 0 eV": 0.58, "0 to 0.3 eV": 0.54, "0 to 1.5 eV": 0.27}, "shares_at_the_fermi_level_percent": {"Ru 4d": 43, "Ge 4p": 28, "Ge 4s": 2, "the rest": 27}, "states_at_the_fermi_level_per_eV_per_atom_of_its_element": {"Ru 4d": 0.91, "Ge 4s": 0.046, "Ge 4p": 0.6}}, "ground_state": {"method": "r²SCAN", "program": "our DFT code", "energy_above_hull_meV_per_atom": 46, "magnetic_order": "none"}, "notes_on_the_results": {"notes": ["Within 1.5 eV of the Fermi level the density of states, per eV and atom and averaged over about 0.1 eV, is highest (1.52) at the lower end of that range. Within 1.5 eV of the Fermi level it is lowest (0.15) at +1.10 eV."]}, "run_times": {"this_property": ["Our DFT code, r²SCAN single point with density of states (8 atoms, 400 k-points, 2,592-point k-mesh for the density of states): 31 s on 4 vCPUs (AMD EPYC)."]}}